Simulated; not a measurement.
{"material": "amorphous SiO₂/largely crystalline HfO₂ with an oxide layer of 50% Dy and 50% Ge", "family": "dipole layers between amorphous silica and largely crystalline hafnia", "design": {"dopant": "Ge", "codopant": "Dy", "share": 50}, "added_cations_1e14_per_cm2": {"Dy": 3.63, "Ge": 3.63}, "method": "Learned potentials made this structure. NEP89 quenched the two films, and PET-MAD relaxed them, and then, with every mass set to 25 u, melted the middle of the stack at 5000 K, held it at 3200 K for 4.5 ps, cooled it to 1400 K in 9 ps and then to 100 K, and relaxed it. r²SCAN in our DFT code at 500 eV (PAW, Γ point, dipole correction) then relaxed it for up to 12 steps, towards 0.12 eV/Å. Atoms tagged 0 stayed where the potentials put them, and those tagged 2 moved as one body. The undoped stacks' and crystalline oxides' values were calculated beforehand in our DFT code, with the same PAW files. A threshold shift is the vacuum step of a blank, which is the same stack with a layer of HfO₂, less this stack's. The learned potential is poor for open 4f shells, so it melted Y in place of Dy, and only the DFT relaxation tells the two apart. There Dy is trivalent, with its 4f electrons held in the core, so their levels are left out of the gap.", "check_against_measurements": "This method missed its check: for six elements, differences between mean shifts were 0.32 V off, where 0.25 was allowed and predicting no change gives 0.44. That supports a large change's direction, and not its size. The other quantities are unchecked. Measured with Dy alone, in other stacks: about −0.25 V from a 1 nm cap, of which an unknown share reached the interface (Van Elshocht et al., Journal of Vacuum Science and Technology B 27, 209, 2009). No measured shift was compared for Ge.", "limits": "There is no silicon channel, gate metal or fixed charge, and the layer was put at the interface by hand. The potentials have no explicit long-range electrostatics. PET-MAD's energies favour large dipoles more than r²SCAN's do, so it probably exaggerates differences between layers. The slab's free faces can set its gap. The melt's height is fixed by an assumed volume for each oxide, which the added thickness mostly repeats.", "note": "This is one small glass. Its step scatters from glass to glass by 0.6 to 1.2 V, depending on the layer, so only the mean of many is a prediction. A state's shares are as our DFT code divides it among the atoms, and another division would give other shares.", "caution": "Some of these results are doubtful; see the notes after them.", "zero_of_the_shifts": "The blank only adds HfO₂ to HfO₂, which should shift nothing, yet its vacuum step lies 0.26 ± 0.05 V from that of the stack with no layer, for an unknown cause. So the zero of these shifts is unsure by about that much, and those from the blank were mostly more negative than the measured ones. This layer's mean shift is negative from the blank and positive from the stack with no layer, so the calculation doesn't show which way it moves a threshold.", "threshold_shift_of_all_cells_V": {"mean": -0.188, "standard_error": 0.068, "cells": 127, "mean_from_the_stack_with_no_layer": 0.074}, "r2SCAN": {"vacuum_step_hafnia_less_silica_eV": -0.075, "slab_gap_eV": 3.456, "highest_filled_state_shares": {"O": 0.96, "Si": 0.0, "Hf": 0.04, "Dy": 0.0, "Ge": 0.0}, "lowest_empty_state_shares": {"O": 0.61, "Si": 0.04, "Hf": 0.13, "Dy": 0.12, "Ge": 0.09}, "threshold_shift_V": -1.716, "largest_force_left_eV_per_angstrom": 0.076, "dopants": {"Dy": {"effective_coordination_number": 5.46, "oxygen_bond_angstrom": 2.257, "share_of_its_oxygens_on_Si": 0.26, "share_of_its_oxygens_on_Hf": 0.84}, "Ge": {"effective_coordination_number": 3.94, "oxygen_bond_angstrom": 1.748, "share_of_its_oxygens_on_Si": 0.13, "share_of_its_oxygens_on_Hf": 0.8}}, "Si_O_Si_bridges": 44, "oxygens_on_one_Si": 8, "O_O_bonds": 0}, "structure_from_the_learned_potentials": {"cell_angstrom": [10.5, 10.5, 29.0], "elements": "O O Si O Si O Si O O O O Si O Si O O Si O O O O O O Si O O O O Si O O O Si Si Si O O Si O O Si O Si O O Si Si O O Si O Si Si O Si Si O O O O O O O O O O O Si O O Si Si Hf O O Hf O Hf Hf O O O O O O Hf O Hf O O O O O Hf Hf O Hf Hf O O Hf Hf O O Hf Hf Hf O O Hf O Hf O O O O O O Hf Hf O O O Hf O Hf O O O O O O O O O O O O Hf O O O Hf Hf O O O Dy O O O Dy O Ge Ge Dy O O O Dy O Ge O O Ge O", "tags": "1110001100010010101011111100111101111010010011000101000010111001101101012222221122122222112122221221112112112121112222121212112111211111211211211111111111111111111111", "positions_angstrom": [[6.992, 2.86, 10.518], [3.319, 5.494, 9.896], [1.394, 9.0, 10.536], [10.055, 2.446, 8.919], [4.059, 4.326, 5.969], [10.076, 6.903, 7.761], [3.196, 6.349, 11.246], [7.455, 2.055, 13.147], [9.13, 8.247, 5.882], [6.52, 6.773, 7.724], [8.006, 0.011, 5.814], [4.72, 8.887, 10.757], [5.602, 4.932, 5.903], [1.937, 6.441, 5.661], [1.334, 7.566, 9.701], [5.473, 0.71, 6.552], [6.114, 5.702, 11.759], [7.048, 4.171, 7.956], [7.09, 9.078, 14.652], [9.766, 10.467, 7.667], [8.685, 0.632, 10.181], [5.571, 7.917, 9.817], [4.536, 10.211, 9.815], [3.264, 0.676, 9.43], [4.792, 3.372, 9.289], [9.67, 6.658, 11.731], [3.003, 5.303, 5.123], [2.064, 6.485, 7.286], [8.367, 7.572, 11.361], [7.111, 6.894, 12.156], [2.037, 3.328, 9.178], [4.555, 5.996, 12.12], [3.913, 1.186, 6.396], [0.252, 5.429, 11.762], [6.334, 3.878, 9.406], [5.326, 9.062, 12.222], [1.791, 5.996, 11.993], [9.46, 9.825, 6.177], [6.304, 5.302, 10.207], [7.665, 1.368, 8.009], [1.809, 9.397, 5.919], [8.082, 7.704, 9.76], [6.841, 5.403, 6.901], [6.835, 9.361, 7.928], [8.373, 9.088, 12.003], [0.597, 3.178, 9.894], [6.793, 7.977, 8.783], [0.389, 10.054, 5.393], [3.007, 0.001, 5.686], [3.611, 1.874, 12.323], [3.948, 2.685, 5.677], [3.395, 4.169, 8.982], [1.074, 7.456, 8.122], [0.328, 6.162, 5.356], [9.141, 1.09, 8.683], [9.542, 6.713, 6.234], [4.648, 9.767, 16.254], [3.537, 4.511, 7.45], [3.252, 1.652, 10.761], [5.015, 2.627, 12.341], [0.139, 4.68, 10.322], [3.166, 1.264, 7.841], [1.465, 8.93, 7.481], [9.818, 0.522, 12.618], [3.33, 7.989, 10.962], [2.218, 7.992, 5.157], [10.307, 9.287, 10.426], [6.579, 2.865, 12.102], [8.254, 5.712, 6.121], [2.011, 10.207, 9.664], [6.946, 0.243, 7.058], [9.348, 10.206, 11.301], [9.858, 8.842, 23.439], [2.855, 2.345, 21.871], [8.104, 4.749, 23.866], [8.107, 0.935, 22.351], [9.853, 2.347, 21.868], [4.606, 0.935, 22.354], [2.925, 7.599, 19.783], [6.773, 4.446, 12.612], [2.855, 7.592, 21.854], [1.107, 9.987, 23.872], [3.088, 8.645, 14.364], [8.11, 9.991, 23.872], [9.857, 5.065, 22.052], [6.357, 8.844, 23.444], [6.355, 10.319, 22.062], [1.108, 6.18, 22.334], [0.665, 2.248, 11.193], [1.299, 5.473, 16.378], [4.603, 9.99, 23.877], [8.403, 0.501, 16.448], [9.862, 7.593, 21.852], [2.857, 3.598, 23.452], [6.356, 3.601, 23.447], [8.104, 2.305, 23.823], [3.09, 2.457, 19.732], [9.855, 3.599, 23.45], [9.858, 10.319, 22.056], [4.612, 6.378, 20.304], [0.478, 2.188, 13.128], [5.79, 4.114, 17.179], [4.608, 2.303, 23.828], [1.497, 1.194, 20.084], [6.404, 7.313, 19.682], [1.107, 0.934, 22.35], [5.147, 8.946, 14.226], [5.901, 6.105, 17.83], [1.106, 7.544, 23.81], [8.157, 10.222, 18.596], [1.107, 4.743, 23.868], [9.671, 7.482, 19.659], [1.059, 6.718, 20.088], [4.734, 8.544, 19.119], [6.357, 5.066, 22.046], [8.109, 7.55, 23.805], [6.352, 2.346, 21.867], [2.858, 5.063, 22.054], [1.034, 0.208, 18.472], [8.107, 6.184, 22.332], [9.431, 4.084, 16.546], [4.608, 4.747, 23.868], [9.361, 6.692, 17.734], [2.856, 8.841, 23.442], [1.388, 0.655, 14.348], [4.77, 7.893, 17.242], [1.102, 2.3, 23.824], [10.042, 9.227, 18.601], [8.096, 6.226, 20.173], [7.833, 0.923, 20.216], [6.358, 7.596, 21.853], [2.185, 9.147, 18.843], [2.102, 4.013, 18.822], [3.671, 4.2, 16.489], [5.274, 7.304, 15.323], [4.818, 3.422, 18.972], [4.61, 7.55, 23.805], [9.675, 1.186, 18.608], [6.352, 2.183, 19.727], [2.856, 10.318, 22.058], [1.522, 9.3, 12.138], [4.609, 1.242, 20.299], [4.607, 6.182, 22.333], [9.507, 2.122, 16.896], [9.296, 6.235, 15.043], [7.257, 3.07, 18.066], [9.622, 2.274, 14.686], [8.478, 4.208, 14.334], [3.254, 1.204, 17.858], [3.781, 0.463, 13.178], [5.053, 2.054, 16.105], [7.422, 7.067, 15.996], [7.946, 8.712, 19.912], [10.094, 5.695, 16.529], [4.882, 0.718, 17.238], [8.278, 0.334, 14.274], [6.193, 0.588, 18.336], [10.364, 4.296, 12.909], [6.813, 8.402, 17.636], [2.809, 2.248, 15.741], [3.179, 6.677, 17.89], [2.56, 5.07, 17.539], [6.852, 4.818, 15.618], [2.527, 2.707, 13.249], [2.315, 9.917, 13.544], [0.957, 1.613, 16.841]]}, "structure_after_r2SCAN": {"cell_angstrom": [10.5, 10.5, 29.0], "elements": "O O Si O Si O Si O O O O Si O Si O O Si O O O O O O Si O O O O Si O O O Si Si Si O O Si O O Si O Si O O Si Si O O Si O Si Si O Si Si O O O O O O O O O O O Si O O Si Si Hf O O Hf O Hf Hf O O O O O O Hf O Hf O O O O O Hf Hf O Hf Hf O O Hf Hf O O Hf Hf Hf O O Hf O Hf O O O O O O Hf Hf O O O Hf O Hf O O O O O O O O O O O O Hf O O O Hf Hf O O O Dy O O O Dy O Ge Ge Dy O O O Dy O Ge O O Ge O", "tags": "1110001100010010101011111100111101111010010011000101000010111001101101012222221122122222112122221221112112112121112222121212112111211111211211211111111111111111111111", "positions_angstrom": [[6.931, 2.821, 10.497], [3.394, 5.561, 9.852], [1.367, 9.047, 10.551], [10.055, 2.446, 8.919], [4.059, 4.326, 5.969], [10.076, 6.903, 7.761], [3.306, 6.421, 11.206], [6.938, 1.626, 12.964], [9.13, 8.247, 5.882], [6.52, 6.773, 7.724], [8.006, 0.011, 5.814], [4.739, 8.968, 10.688], [5.602, 4.932, 5.903], [1.937, 6.441, 5.661], [1.304, 7.613, 9.703], [5.473, 0.71, 6.552], [6.177, 5.651, 11.769], [7.048, 4.171, 7.956], [7.086, 9.47, 14.519], [9.766, 10.467, 7.667], [8.608, 0.632, 10.138], [5.562, 7.94, 9.788], [4.55, 10.29, 9.758], [3.248, 0.714, 9.423], [4.778, 3.387, 9.271], [9.777, 6.787, 11.669], [3.003, 5.303, 5.123], [2.064, 6.485, 7.286], [8.411, 7.604, 11.338], [7.263, 6.778, 12.19], [2.009, 3.416, 9.148], [4.639, 6.041, 12.098], [3.913, 1.186, 6.396], [0.36, 5.567, 11.652], [6.326, 3.87, 9.401], [5.393, 9.206, 12.108], [1.895, 6.072, 11.919], [9.46, 9.825, 6.177], [6.34, 5.292, 10.206], [7.665, 1.368, 8.009], [1.809, 9.397, 5.919], [8.081, 7.693, 9.748], [6.841, 5.403, 6.901], [6.835, 9.361, 7.928], [8.372, 9.1, 11.972], [0.573, 3.261, 9.868], [6.793, 7.977, 8.783], [0.389, 10.054, 5.393], [3.007, 0.001, 5.686], [3.485, 2.043, 12.268], [3.948, 2.685, 5.677], [3.398, 4.207, 8.985], [1.074, 7.456, 8.122], [0.328, 6.162, 5.356], [9.141, 1.09, 8.683], [9.542, 6.713, 6.234], [4.726, 10.527, 15.997], [3.537, 4.511, 7.45], [3.164, 1.733, 10.707], [4.814, 2.925, 12.207], [0.135, 4.791, 10.234], [3.166, 1.264, 7.841], [1.465, 8.93, 7.481], [9.709, 0.716, 12.523], [3.378, 8.049, 10.928], [2.218, 7.992, 5.157], [10.302, 9.402, 10.418], [6.419, 2.796, 12.061], [8.254, 5.712, 6.121], [2.023, 10.22, 9.669], [6.946, 0.243, 7.058], [9.288, 10.27, 11.293], [9.916, 9.611, 23.165], [2.912, 3.114, 21.596], [8.161, 5.518, 23.592], [8.165, 1.704, 22.076], [9.911, 3.116, 21.593], [4.663, 1.704, 22.08], [2.974, 8.436, 19.538], [6.811, 4.348, 12.597], [2.913, 8.362, 21.58], [1.164, 10.756, 23.597], [3.128, 8.97, 14.459], [8.167, 10.76, 23.598], [9.915, 5.834, 21.777], [6.415, 9.613, 23.169], [6.413, 11.089, 21.787], [1.166, 6.95, 22.06], [0.651, 2.415, 11.215], [1.408, 6.221, 16.049], [4.661, 10.759, 23.602], [8.356, 1.113, 16.347], [9.919, 8.362, 21.577], [2.915, 4.367, 23.178], [6.414, 4.37, 23.173], [8.162, 3.074, 23.549], [3.136, 3.212, 19.477], [9.913, 4.368, 23.175], [9.916, 11.088, 21.781], [4.644, 7.142, 20.026], [0.361, 2.377, 13.139], [5.856, 4.853, 16.904], [4.666, 3.072, 23.553], [1.559, 1.959, 19.757], [6.459, 8.04, 19.429], [1.164, 1.703, 22.075], [5.148, 9.514, 14.055], [5.986, 6.802, 17.611], [1.164, 8.314, 23.535], [8.187, 10.919, 18.389], [1.165, 5.512, 23.593], [9.738, 8.218, 19.396], [1.13, 7.488, 19.818], [4.791, 9.326, 18.91], [6.414, 5.835, 21.772], [8.167, 8.32, 23.531], [6.41, 3.115, 21.593], [2.916, 5.832, 21.779], [1.061, 0.991, 18.127], [8.165, 6.953, 22.058], [9.614, 4.787, 16.126], [4.666, 5.516, 23.594], [9.458, 7.373, 17.469], [2.914, 9.611, 23.168], [1.129, 0.745, 14.22], [4.799, 8.688, 17.026], [1.16, 3.069, 23.55], [10.088, 9.972, 18.333], [8.162, 6.958, 19.893], [7.881, 1.69, 19.95], [6.416, 8.365, 21.579], [2.243, 9.941, 18.499], [2.182, 4.726, 18.438], [3.8, 5.09, 16.221], [5.282, 7.913, 15.22], [4.913, 4.159, 18.671], [4.668, 8.319, 23.531], [9.717, 1.949, 18.352], [6.411, 2.934, 19.456], [2.914, 11.087, 21.784], [1.522, 9.253, 12.158], [4.659, 2.02, 20.021], [4.665, 6.951, 22.058], [9.33, 2.861, 16.693], [9.359, 6.992, 14.769], [7.405, 3.75, 17.705], [9.292, 2.784, 14.413], [8.596, 4.975, 14.078], [3.261, 1.987, 17.564], [3.671, 0.603, 13.048], [5.046, 2.86, 15.865], [7.446, 7.692, 15.862], [8.022, 9.431, 19.703], [10.199, 6.434, 16.221], [4.904, 1.494, 16.962], [8.308, 0.648, 14.255], [6.202, 1.351, 18.078], [10.49, 4.53, 12.848], [6.856, 9.118, 17.458], [2.807, 3.198, 15.643], [3.205, 7.494, 17.663], [2.643, 5.905, 17.263], [6.937, 5.514, 15.354], [2.441, 2.867, 13.25], [2.193, 10.062, 13.55], [0.885, 2.398, 16.455]]}, "notes_on_the_results": {"known_limit": "Where our DFT code holds a lanthanide's 4f shell in the core, it uses pslibrary's PAW files with an added f projector. That projector was set by agreement with VASP, so a repeat in VASP isn't wholly independent. "}, "run_times": ["melt and quench of 2 cells with the learned potential PET-MAD, 64 runs (166 atoms): 1,964 to 5,375 s each on 4 vCPUs (AMD EPYC, Intel Xeon).", "r²SCAN relaxation in our DFT code, 128 runs (166 atoms): 105 to 1,311 s each on 16 vCPUs (AMD EPYC, Intel Xeon).", "HSE06 single point in our DFT code, 4 runs (166 atoms): 472 to 553 s each on 16 vCPUs (AMD EPYC)."]}